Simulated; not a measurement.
{"formula": "ScZr2Mn", "space_group": "I4/mmm", "property": "altermagnetism and spin splitting", "method": {"name": "r²SCAN", "program": "dft", "known_error": "Its classing of a given order agreed with a second analysis for all 137 antiferromagnets in our tests, so it is as sure as the calculated order and structure."}, "notes": ["These values belong to the calculated collinear order, which may well not be the real one, and another order would have others.", "The remaining notes are on the crystal's structure and ground state.", "r²SCAN can give a metal moments that are too large, or that the real one lacks, and can choose the wrong order."], "caution": "The crystal's structure or ground state is in some doubt; see the notes after the results.", "values": {"is_altermagnet": false, "largest_spin_moment_within_a_sphere_μB": 4.0}, "structure": {"cell": {"a": 4.384, "c": 8.88}, "sites": [["Sc", "2a", 0, 0, 0], ["Zr", "4d", 0, 0.5, 0.25], ["Mn", "2b", 0, 0, 0.5]], "relaxed_in": "r²SCAN", "starting_structure": "a calculated one from the Alexandria database"}, "ground_state": {"method": "r²SCAN", "program": "dft", "energy_above_hull_meV_per_atom": 103, "magnetic_order": "antiferromagnetic"}, "notes_on_the_results": {"notes": ["In the calculated order, spins are parallel out to 4.38 Å, and opposed in all of the Mn–Mn pairs at 5.42 Å and in none at 6.20 Å. The real crystal's pattern can be another.", "It isn't an altermagnet, since a translation takes one spin's atoms to the other's, which makes the two spins' bands the same at every k-point. None of the orders that were searched is one.", "The remaining notes are on the crystal's structure and ground state.", "The crystal's relaxation moved far from the starting structure.", "The crystal's relaxation began in space group Immm with 4 atoms in the primitive cell, and ended within 0.03 Å of the higher symmetry of space group I4/mmm."]}}